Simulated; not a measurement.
{"formula": "CsLiOsH6", "space_group": "Cm", "property": "electric field gradients and quadrupole couplings", "method": {"name": "r²SCAN", "program": "dft", "known_error": "These runs use's own PAW data, which differ from the ground state's."}, "notes": ["The gradients are for atoms at rest. Vzz is the tensor's principal value of largest size. A coupling is the size of eQVzz/h, for the isotope's tabulated quadrupole moment Q (Stone, IAEA, INDC(NDS)-0833, 2021). A site's number counts its element's sites in the structure's order.", "Spin–orbit coupling is left out, which can move the gradients at and beside Os. In our tests it moved some heavy elements' by next to nothing, and Bi's in Bi₂Se₃ by over half.", "We haven't compared a gradient at Os with measurement, so the known error doesn't cover it.", "Our tests had no ²H.", "The remaining notes are on the crystal's structure and ground state.", "The gap in r²SCAN is typically 20 to 30% too narrow, by our tests."], "values": {"sites": {"Cs": {"Vzz_1e21_V_per_m2": -17.1, "asymmetry": 0.15, "isotope": "133Cs", "quadrupole_coupling_size_MHz": 1.41, "highest_NQR_line_MHz": 0.302}, "Li": {"Vzz_1e21_V_per_m2": 0.2, "asymmetry": 0.65, "isotope": "7Li", "quadrupole_coupling_size_MHz": 0.197, "highest_NQR_line_MHz": 0.105}, "Os": {"Vzz_1e21_V_per_m2": 40.0, "asymmetry": 0.07, "Vzz_axis": "along b (towards a neighbouring H)", "isotope": "189Os", "quadrupole_coupling_size_MHz": 832, "highest_NQR_line_MHz": 417}, "H1": {"Vzz_1e21_V_per_m2": 1.59, "asymmetry": 0.08, "isotope": "2H", "quadrupole_coupling_size_MHz": 0.11, "highest_NQR_line_MHz": 0.085}, "H2": {"Vzz_1e21_V_per_m2": 1.22, "asymmetry": 0.29, "isotope": "2H", "quadrupole_coupling_size_MHz": 0.084, "highest_NQR_line_MHz": 0.069}, "H3": {"Vzz_1e21_V_per_m2": 1.34, "asymmetry": 0.25, "isotope": "2H", "quadrupole_coupling_size_MHz": 0.093, "highest_NQR_line_MHz": 0.075}, "H4": {"Vzz_1e21_V_per_m2": 1.35, "asymmetry": 0.11, "isotope": "2H", "quadrupole_coupling_size_MHz": 0.093, "highest_NQR_line_MHz": 0.073}, "H5": {"Vzz_1e21_V_per_m2": 1.15, "asymmetry": 0.12, "isotope": "2H", "quadrupole_coupling_size_MHz": 0.079, "highest_NQR_line_MHz": 0.062}, "H6": {"Vzz_1e21_V_per_m2": 1.23, "asymmetry": 0.08, "isotope": "2H", "quadrupole_coupling_size_MHz": 0.085, "highest_NQR_line_MHz": 0.065}}}, "structure": {"cell": {"a": 9.789, "b": 3.571, "c": 6.609, "beta": 99.97}, "sites": [["Cs", "2a", 0, 0, 0], ["Li", "2a", 0.3293, 0, 0.4765], ["Os", "2a", 0.6358, 0, 0.5364], ["H", "2a", 0.1327, 0, 0.5718], ["H", "2a", 0.495, 0, 0.3489], ["H", "2a", 0.5007, 0, 0.6567], ["H", "2a", 0.6883, 0, 0.7882], ["H", "2a", 0.7009, 0, 0.3145], ["H", "2a", 0.8072, 0, 0.5957]], "relaxed_in": "r²SCAN", "starting_structure": "a calculated one from the Alexandria database"}, "ground_state": {"method": "r²SCAN", "program": "dft", "energy_above_hull_meV_per_atom": 43, "magnetic_order": "none"}, "notes_on_the_results": {"notes": ["By Löwdin's projections in the DFT code, Os's d orbitals hold 7.16 electrons, and dxy + dx²−y² − (dxz + dyz)/2 − dz² is −0.41, with z along the axis of Vzz. These counts move charge from anions to cations, so they compare only between sites with like neighbours, and to about 0.03 electron. A positive imbalance makes Vzz more positive, but uneven p orbitals, which aren't counted, often outweigh it."]}, "run_times": {"this_property": ["r²SCAN single point with electric field gradients (9 atoms, 384 k-points): 13 s on 4 vCPUs (Intel Xeon).", "r²SCAN single point (9 atoms, 384 k-points): 19 s on 4 vCPUs (Intel Xeon).", "Together these used 2.1 vCPU-minutes."]}}